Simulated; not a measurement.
{"formula": "Cu2GeO3", "space_group": "Cc", "property": "effective masses", "method": {"name": "r²SCAN without spin–orbit coupling or phonons, as the bare bands' conductivity masses, averaged over each edge's carriers at 300 K", "program": "The DFT code and BoltzTraP2 26.3.1"}, "notes": ["A carrier's mass is the harmonic mean over directions.", "The distance to the next band is the least at one k-point, among the states within 0.1 eV of the edge.", "Values are capped at 50 mₑ. A heavier mass is only rough, and the interpolation's noise can make it far too light.", "Coordinates of k are in the reciprocal axes of the conventional cell.", "The remaining notes are on the crystal's structure and ground state.", "r²SCAN binds monovalent Cu in oxides too weakly against divalent Cu and the metal, by about 0.1 eV for each Cu atom in our test against measurement. So it makes Cu₂O unstable against CuO and Cu, though the real one is stable.", "r²SCAN puts Cu's and Ag's filled d levels too high, so such a compound's gap is typically 0.8 to 1.5 eV too narrow, and can close."], "caution": "Some of these results are doubtful; see the notes after them.", "structure": {"cell": {"a": 5.486, "b": 10.647, "c": 5.364, "beta": 107.81}, "sites": [["Cu", "4a", 0, 0.1282, 0], ["Cu", "4a", 0.1721, 0.197, 0.6086], ["Ge", "4a", 0.556, 0.0827, 0.4561], ["O", "4a", 0.1832, 0.4618, 0.2957], ["O", "4a", 0.2072, 0.2769, 0.9268], ["O", "4a", 0.2228, 0.0807, 0.3657]], "relaxed_in": "r²SCAN", "starting_structure": "a calculated one from the Open Quantum Materials Database"}, "values": {"electron_mass_mₑ": 0.7, "electron_masses_by_direction_mₑ": {"at 8° from c": 0.51, "along b": 0.72, "at 8° from the normal to the bc plane": 1.1}, "electron_density_of_states_mass_mₑ": 0.73, "effective_density_of_conduction_states_at_300_K_per_cm3": 1.6e+19, "conduction_bottom_at": "Γ", "distance_to_the_next_conduction_band_eV": 3.09, "hole_mass_mₑ": 4.2, "hole_masses_by_direction_mₑ": {"at 14° from the normal to the ab plane": 2.4, "at 14° from a": 3.5, "along b": "over 50"}, "hole_density_of_states_mass_mₑ": 7.5, "effective_density_of_valence_states_at_300_K_per_cm3": 5.1e+20, "valence_top_at": "zone-boundary point k = (0.5, 0.5, −0.5)", "distance_to_the_next_valence_band_eV": 0.07}, "ground_state": {"method": "r²SCAN", "program": "dft", "energy_above_hull_meV_per_atom": 182, "magnetic_order": "none"}, "notes_on_the_results": {"notes": ["Holes, whose edge lies at the zone-boundary point k = (0.5, 0.5, −0.5): 2.38 mₑ at 14° from the normal to the ab plane, 3.45 at 14° from a and 120 along b, with a harmonic mean of 4.18. Their density-of-states mass, with all bands and valleys, is 7.47 mₑ. At the edge's own wavevector, the next band lies 0.22 eV lower. Among the states within 0.1 eV of the edge, that vertical distance falls to about 0.07 eV.", "The gap of these bands, 0.34 eV, is well under HSE06's with spin–orbit coupling, 1.53, so their edges may be other states than the real ones, or have other shapes.", "The remaining notes are on the crystal's structure and ground state.", "The crystal's relaxation moved far from the starting structure.", "Another structure of this formula, one built by analogy in space group P2_12_12_1, lies 12 meV per atom below the crystal."], "on_the_method": {"known_error": "We have no test on bands as narrow as its holes', whose masses depend strongly on the functional, and whose real carriers often hop as small polarons."}}, "run_times": {"this_property": ["r²SCAN single point with band energies, 5 runs (12 atoms, 192 k-points): from 13 s (bands at 109 k-points) to 23 s (bands at 320 k-points) on 16 vCPUs (AMD EPYC), summing to 92 s.", "BoltzTraP2, band interpolation and Boltzmann transport (12 atoms, 5 bands, 551 irreducible k-points): 9 s on 4 vCPUs (AMD EPYC).", "Together these used 25 vCPU-minutes."]}}